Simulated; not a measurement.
{"formula": "C8H7N3", "space_group": "P2_1/c", "property": "relaxed structure and formation energy", "method": {"name": "r²SCAN+rVV10", "program": "dft", "known_error": "On molecular and organic crystals with hydrogen in our tests, none with a Hubbard U, it put 14 formation energies 0.1 eV per atom below their measured enthalpies, and made volumes 5% too small, on average. Its competing phases and elements may have used any of our builds. Put on one zero, their energies agreed within 0.13 meV per atom in nine of ten, but about one magnetic run in fifty ended in another state."}, "notes": ["The hull is built from a list of measured and predicted phases of these elements, in the same method. Most of those were relaxed by a learned potential and then loosely by DFT, which in a few left the potential's cell as it was.", "The formation energy leaves out zero-point energy, which matters with so much hydrogen, and in our tests those of compounds rich in N–H bonds lay 0.06 to 0.19 eV per atom below their measured enthalpies.", "The cohesive energy is relative to free atoms, and not to free molecules.", "An organic compound can lie far above the hull and still keep, since its bonds change only over high barriers.", "The groups are judged by their atoms' distances, and leave out bonds to metals.", "A label such as C1 counts that element's sites, in the structure's order.", "The formation energy is relative to graphite, H₂ molecules and N₂ molecules.", "Our list of phases has no other structure of this formula, so none was compared.", "In a crystal of molecules, the gap in r²SCAN+rVV10 was typically 35 to 45% narrower than by G₀W₀ in our tests."], "structure": {"cell": {"a": 6.858, "b": 8.997, "c": 10.714, "beta": 93.31}, "sites": [["C", "4e", 0.0553, 0.1557, 0.3644], ["C", "4e", 0.0611, 0.2291, 0.9521], ["C", "4e", 0.0972, 0.708, 0.4754], ["C", "4e", 0.1122, 0.5668, 0.1442], ["C", "4e", 0.2153, 0.1294, 0.2836], ["C", "4e", 0.2691, 0.5052, 0.7275], ["C", "4e", 0.2637, 0.5976, 0.0682], ["C", "4e", 0.4251, 0.0323, 0.1585], ["H", "4e", 0.0947, 0.6193, 0.4065], ["H", "4e", 0.1277, 0.0253, 0.7093], ["H", "4e", 0.1884, 0.1583, 0.9647], ["H", "4e", 0.2067, 0.6139, 0.7384], ["H", "4e", 0.396, 0.5309, 0.0759], ["H", "4e", 0.4452, 0.7419, 0.3731], ["H", "4e", 0.5178, 0.5356, 0.6041], ["N", "4e", 0.2586, 0.7081, 0.9845], ["N", "4e", 0.3304, 0.2416, 0.2501], ["N", "4e", 0.4555, 0.1795, 0.1743]], "relaxed_in": "r²SCAN+rVV10", "before_relaxation": {"source": "a measured one from the Crystallography Open Database", "space_group": "P2_1/c", "cell": {"a": 6.932, "b": 9.096, "c": 11.006, "beta": 92.26}, "sites": [["C", "4e", 0.051, 0.1582, 0.3664], ["C", "4e", 0.0596, 0.2299, 0.9532], ["C", "4e", 0.0961, 0.7079, 0.4743], ["C", "4e", 0.1169, 0.5731, 0.1414], ["C", "4e", 0.2101, 0.1314, 0.2851], ["C", "4e", 0.2632, 0.5014, 0.7299], ["C", "4e", 0.2657, 0.6048, 0.0654], ["C", "4e", 0.4176, 0.0351, 0.1618], ["H", "4e", 0.0873, 0.6317, 0.4152], ["H", "4e", 0.1286, 0.0055, 0.6981], ["H", "4e", 0.1711, 0.1696, 0.9623], ["H", "4e", 0.2051, 0.5953, 0.7381], ["H", "4e", 0.3796, 0.5469, 0.0726], ["H", "4e", 0.463, 0.7355, 0.3615], ["H", "4e", 0.4891, 0.5298, 0.6132], ["N", "4e", 0.2589, 0.7124, 0.9821], ["N", "4e", 0.3237, 0.2424, 0.2522], ["N", "4e", 0.4487, 0.1798, 0.1767]]}}, "values": {"formation_energy_eV_per_atom": 0.029, "energy_above_hull_meV_per_atom": 224, "cohesive_energy_eV_per_atom": 5.1, "band_gap_eV": 3.62, "gap_is_direct": true, "least_direct_gap_eV": 3.62, "density_g_per_cm3": 1.46, "volume_Å3_per_atom": 9.17, "magnetic_order": "none", "covalent_groups_of_non_metals_per_formula_unit": {"C8H7N3": 1}, "dimensions_of_bonding": 0, "is_polar": false, "nearest_neighbours_Å": {"H–N": 1.04, "C–H": 1.08, "C–N": 1.34, "N–N": 1.34, "C–C": 1.38}, "neighbours": {"C1": "3 C (2 at 1.40 and 1 at 1.46 Å)", "C2, C4 and C6": "1 H at 1.08 Å and 2 C at 1.38 to 1.41 Å (C–C–C 104 to 119°)", "C3, C7 and C8": "1 H at 1.08 to 1.09 Å, 1 N at 1.34 to 1.35 Å and 1 C at 1.38 Å (N–C–C 107 to 124°)", "C5": "1 N at 1.34 Å and 2 C at 1.41 and 1.46 Å", "H1, H2, H3, H4, H5 and H7": "1 C at 1.08 to 1.09 Å", "H6": "1 N at 1.04 Å, facing 1 N at 1.85 Å (N–H···N 161°)", "N1": "2 C at 1.34 Å (117° apart)", "N2": "1 N at 1.34 Å and 1 C at 1.34 Å (N–N–C 105°)", "N3": "1 H at 1.04 Å, 1 N at 1.34 Å and 1 C at 1.35 Å (N–N–C 113°)"}, "lowest_mixture_of_other_formulas": [{"formula": "NH3", "space_group": "P2_13", "share_of_atoms": 0.444, "formation_energy_eV_per_atom": -0.365, "structure_is_from": "the Materials Project"}, {"formula": "C", "share_of_atoms": 0.417}, {"formula": "C3H6N6", "space_group": "P2_1/c", "share_of_atoms": 0.139, "formation_energy_eV_per_atom": -0.23}], "energy_above_that_mixture_meV_per_atom": 224}, "measured": ["Measured at 150 K: a = 6.932 Å, b = 9.096 Å, c = 11.006 Å and β = 92.26° (Adams et al., Dalton transactions, 2005; COD 7008439). The relaxed volume is 4.8% smaller. In the measured cell, the relaxed fractional coordinates put every atom but H within 0.08 Å of its measured place, and every H within 0.24 Å. A measured place of H is often rough, above all where it was found with X-rays, which hardly see H and put it too near the atom that it is bonded to."], "notes_on_the_results": {"notes": ["DFT reaches this structure both by itself and after a learned potential has taken the relaxation's first steps. No distortion of lower symmetry was looked for, except any that an order of spins or orbitals brings, so the crystal may be unstable against one.", "The strongest bonds, judged by their lengths, form separate C₈H₇N₃ groups, and the shortest contact between those is H–N at 1.85 Å. Between atoms other than H it is N–N at 2.85 Å.", "No moments survive from a start with parallel spins.", "The band gap is direct, at a point near k = (0, 0.33, 0). Here k is in the reciprocal axes of the conventional cell."]}, "run_times": {"relaxation_and_ground_state": ["The learned potential PET-MAD, first guess at the structure, which DFT may not use (72 atoms): 54 s on 4 vCPUs (AMD EPYC).", "r²SCAN+rVV10 single point, 2 runs (72 atoms, spin-polarised): 18 s (16 k-points) and 35 s (18 k-points) on 16 vCPUs.", "r²SCAN+rVV10 relaxation, 5 runs (72 atoms): from 9 s (16 k-points, 2 steps) to 27 s (16 k-points, 17 steps) on 16 vCPUs (AMD EPYC), summing to 81 s.", "r²SCAN+rVV10 single point with band energies, 2 runs (72 atoms, 16 k-points): 7 s (bands at 17 k-points) and 18 s (bands at 69 k-points) on 16 vCPUs (AMD EPYC).", "Together these used 46 vCPU-minutes."]}}